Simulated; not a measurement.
{"formula": "IrPt", "space_group": "R-3m", "property": "orbital make-up of the electronic states", "method": {"name": "r²SCAN, with Löwdin's projections of the states", "program": "our DFT code", "known_error": "In our tests on 61 crystals, our DFT code and VASP agreed within 0.05 eV on a centre and 1 point on a share nine times in ten, but another choice of orbitals often changes a share by 10 to 60% of itself, and typically moves a centre by 0.1 eV, or by 0.3 for an early metal's d and 0.7 for a metal's p."}, "notes": ["Our DFT code projects the states on free atoms' orbitals, made orthogonal by Löwdin's method, and our own script averages over energy, so counts and shares are approximate.", "A shell's centre is the mean energy of the middle 80% of its filled states, over all its element's atoms, and its marks are the means around their 10% and 90% points. Its count includes its share of the bonds, so a formally empty shell has one too.", "Energies are from the Fermi level, and states are counted down to −12 eV. A shell may have gaps between its marks, so its centre is a mean and needn't be a level. Weight in a distant band can pull a mark far out, and the centre too.", "Densities of states are of both spins, and are converged to about 5%, except beside narrow peaks and in dips. Those at the Fermi level are averaged over about 0.1 eV, so beside a steep edge they take in its tail.", "The rest of the states lies in shells that aren't named, such as most elements' outer s, or in no orbital, as between the atoms. Most metals' empty p shells aren't projected on, so their neighbours' counts and shares take in part of that weight.", "These states are calculated without spin–orbit coupling, which would split Ir 5d and Pt 5d."], "caution": "The crystal's structure or ground state is in some doubt; see the notes after the results.", "values": {"filled_shells": {"Ir 5d": {"electrons_per_atom": 7.8, "centre_eV": -3.93, "lower_mark_eV": -6.9, "upper_mark_eV": -0.9}, "Pt 5d": {"electrons_per_atom": 8.9, "centre_eV": -3.71, "lower_mark_eV": -6.5, "upper_mark_eV": -0.9}}, "states_at_the_fermi_level_per_eV_per_atom": 1.24, "mean_states_per_eV_per_atom_in_ranges_from_the_fermi_level": {"−1.5 to 0 eV": 1.01, "−0.3 to 0 eV": 1.11, "0 to 0.3 eV": 1.24, "0 to 1.5 eV": 0.84}, "shares_at_the_fermi_level_percent": {"Pt 5d": 48, "Ir 5d": 47, "the rest": 5}, "states_at_the_fermi_level_per_eV_per_atom_of_its_element": {"Ir 5d": 1.16, "Pt 5d": 1.19}}, "structure": {"cell": {"a": 2.752, "c": 26.999}, "sites": [["Ir", "6c", 0, 0, 0.1273], ["Pt", "6c", 0, 0, 0.3768]], "relaxed_in": "r²SCAN", "starting_structure": "a calculated one from the Alexandria database"}, "ground_state": {"method": "r²SCAN", "program": "our DFT code", "energy_above_hull_meV_per_atom": 25, "magnetic_order": "none"}, "notes_on_the_results": {"notes": ["Within 1.5 eV of the Fermi level the density of states, per eV and atom and averaged over about 0.1 eV, is highest (1.27) at +0.05 eV. Within 1.5 eV of the Fermi level it is lowest (0.27) at the upper end of that range.", "The remaining notes are on the crystal's structure and ground state.", "Learned potentials relaxed some other structures of this formula and put them higher, and DFT didn't calculate them, so one may still be lower."]}, "run_times": {"this_property": ["Our DFT code, r²SCAN single point with density of states (4 atoms, 15×15×15 k-mesh, 27×27×27 k-mesh for the density of states): 16 s on 16 vCPUs (AMD EPYC)."]}}